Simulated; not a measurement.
{"formula": "Y3NiN", "space_group": "Cmcm", "property": "orbital make-up of the electronic states", "method": {"name": "r²SCAN, with Löwdin's projections of the states", "program": "our DFT code", "known_error": "In our tests on 61 crystals, our DFT code and VASP agreed within 0.05 eV on a centre and 1 point on a share nine times in ten, but another choice of orbitals often changes a share by 10 to 60% of itself, and typically moves a centre by 0.1 eV, or by 0.3 for an early metal's d and 0.7 for a metal's p."}, "notes": ["Our DFT code projects the states on free atoms' orbitals, made orthogonal by Löwdin's method, and our own script averages over energy, so counts and shares are approximate.", "A shell's centre is the mean energy of the middle 80% of its filled states, over all its element's atoms, and its marks are the means around their 10% and 90% points. Its count includes its share of the bonds, so a formally empty shell has one too.", "What a shell has below the lowest energy that is counted, as in the 2s bands of N, O and F, is left out, so its count can be short.", "Energies are from the Fermi level, and states are counted down to −12 eV. A shell may have gaps between its marks, so its centre is a mean and needn't be a level. Weight in a distant band can pull a mark far out, and the centre too.", "Densities of states are of both spins, and are converged to about 5%, except beside narrow peaks and in dips. Those at the Fermi level are averaged over about 0.1 eV, so beside a steep edge they take in its tail.", "The rest of the states lies in shells that aren't named, such as most elements' outer s, or in no orbital, as between the atoms. Most metals' empty p shells aren't projected on, so their neighbours' counts and shares take in part of that weight.", "The d shell of Y is wide enough to take in part of the neighbours' states, so its weight in the filled states and at the Fermi level can be too high."], "values": {"filled_shells": {"Y 4d": {"electrons_per_atom": 1.9, "centre_eV": -1.93, "lower_mark_eV": -3.9, "upper_mark_eV": -0.3}, "Ni 3d": {"electrons_per_atom": 8.9, "centre_eV": -1.8, "lower_mark_eV": -2.1, "upper_mark_eV": -1.3}, "N 2p": {"electrons_per_atom": 4.2, "centre_eV": -3.37, "lower_mark_eV": -4.2, "upper_mark_eV": -2.0}}, "states_at_the_fermi_level_per_eV_per_atom": 0.61, "mean_states_per_eV_per_atom_in_ranges_from_the_fermi_level": {"−1.5 to 0 eV": 0.62, "−0.3 to 0 eV": 0.58, "0 to 0.3 eV": 0.79, "0 to 1.5 eV": 0.71}, "shares_at_the_fermi_level_percent": {"Y 4d": 70, "Ni 3d": 9, "N 2p": 3, "the rest": 18}, "states_at_the_fermi_level_per_eV_per_atom_of_its_element": {"Y 4d": 0.71, "Ni 3d": 0.28, "N 2p": 0.082}}, "structure": {"cell": {"a": 3.549, "b": 12.226, "c": 9.258}, "sites": [["Y", "4c", 0, 0.0701, 0.25], ["Y", "8f", 0, 0.3718, 0.0647], ["Ni", "4c", 0, 0.7463, 0.25], ["N", "4a", 0, 0, 0]], "relaxed_in": "r²SCAN", "starting_structure": "a calculated one from the Alexandria database"}, "ground_state": {"method": "r²SCAN", "program": "our DFT code", "energy_above_hull_meV_per_atom": null, "magnetic_order": "antiferromagnetic", "kind_of_order_is_decided_in_this_method": false}, "notes_on_the_results": {"notes": ["Within 1.5 eV of the Fermi level the density of states, per eV and atom and averaged over about 0.1 eV, is highest (1.13) at the lower end of that range. Within 1.5 eV of the Fermi level it is lowest (0.50) at −0.80 eV.", "The remaining notes are on the crystal's structure and ground state.", "The magnetic order is undecided, since the lowest states are too close to rank with confidence. The spin density's absolute value adds up to 1.32 μB per formula unit, and the moments within atomic spheres, without their signs, to 0.33. Before it's relaxed, this state lies 8.3 meV per atom below the one without spin. Another pattern of the spins is too close in energy to rank, so the pattern is in doubt, and with it the bands near the Fermi level. DFT often gives a metal weak moments that the real one lacks, so this one's may not be real.", "The lowest ferrimagnetic state lies 1.2 meV per atom above this one, with the full k-points and before either is relaxed.", "The energy above the hull has no value, since the competing phases weren't searched for spins that no one atom holds, which could lower them too. The crystal's state without spin lies at least 108 meV per atom above the hull, by our list of measured and predicted phases in the same method, and perhaps much more."]}, "run_times": {"this_property": ["Our DFT code, r²SCAN single point with density of states (20 atoms, 120 k-points, 798-point k-mesh for the density of states, spin-polarised): 11 min on 16 vCPUs (Intel Xeon)."]}}